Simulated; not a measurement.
{"film": "amorphous In–Ga–Zn oxide (In:Ga:Zn = 1:3:2)", "defect": "one H in an oxygen vacancy", "method": "Plane-wave PAW DFT in VASP 6.6.1, with the potentials In_d, Ga_d_GW, Zn, O and H, at 450 eV, in a periodic amorphous cell of about 72 metal atoms, made self-consistent at the one k-point (¼, ¼, ¼). Each run begins with a rough one in PBEsol, which in a charged cell gives a BRMIX warning, as it starts from neutral atoms. Every run is a single point at a structure that r²SCAN relaxed in our DFT code, in a cell that a learned potential had quenched. A defect's structure is a minimum from a search about one site. It needn't be the lowest there, nor its charge the stable one. The cell has one defect for about 100 O, and a uniform background cancels any charge. Its O are matched to the perfect film's by the least movement, which also names any vacant site, and a distance from the defect is from the nearest of that site and its H. r²SCAN and LAK are meta-GGAs, and HSE06 is a screened hybrid. A shift is a core electron's binding energy, as XPS sees it, less its element's mean in the perfect cell. An initial-state shift has no hole, and is that of the depth of r²SCAN's 1s level, for the metals too. A shift with the hole comes from the cost in total energy of taking an electron from one atom's O 1s, In 3d, Ga 2p or Zn 2p shell and out of the cell, while the valence electrons relax, without spin, and the atoms and the other core electrons are held. That cost less the 1s level's depth is set against its mean over eight O, or two atoms of that metal, drawn at random from the perfect cell, and the difference is added to the initial-state shift. A defect's cell is aligned with the perfect one on the levels of the half of the atoms that lie furthest from the defect. The atoms described are any hydroxyl's O, the nearest metal to any H on metal and, where electrons are trapped, the nearby metal or pair of metals whose spheres gain most s electrons in r²SCAN. Beside an H, those must also match the metals that hold the electrons in our DFT code. If that leaves no O or no metal, the most changed one is added, which is that within 4 Å whose 1s level the defect moves most, up or down. In, Ga and Zn count as bonded to O within 2.65, 2.35 and 2.5 Å, and to H within 2.45, 2.2 and 2.25, and H to O within 1.3.", "film's_making": "The film is modelled by 8 cubic, periodic and stoichiometric cells of 168 atoms, with no surface and no hydrogen of their own. A learned potential cooled each from a melt, at 10 K/ps from 1,900 to 700 K, at no pressure. r²SCAN relaxed the cells to zero pressure, though a cube keeps a shear stress of about 1 GPa, and aged them: it put a vacancy (neutral, and +2) or a proton at each O, or a hydride beside each metal atom, relaxed, undid that and relaxed again, and kept any form that was over 0.04 eV lower with no O–O or metal–metal bond. A wider search can still find lower ones. A sputtered or ALD film isn't made so, and its structure may differ.", "known_errors": "An initial-state shift can have the wrong sign beside a defect: in our first 450 or so defects, r²SCAN's hole added 0.4 to 1.0 eV at a hydroxyl, and took 0.3 to 1.0 eV from a metal with trapped electrons, 0.2 ± 0.1 from a hydride's metal and 0.1 ± 0.2 from an O beside a vacancy. Beside a charged defect that was alone, with no free carriers, the shifts would be roughly 0.2 eV higher for each positive charge and lower for each negative one, which can be 100% of them, and that isn't added. The few drawn atoms leave the zero of the shifts with a hole unsure by about 0.04 eV, or 8% of a shift of 0.5 eV. In five defects' cells, a cutoff of 600 eV or four k-points moved r²SCAN's shifts by at most 0.01 eV, or 2% of their mean size. Between gases, such shifts were within about 5% of those of PySCF with all electrons, though each metal had only two or three gases. No larger cell was tried, and no second code has repeated a film.", "lab_check": "Against hydroxyls' measured O 1s shifts in eight crystalline hydroxides and oxyhydroxides, r²SCAN's were 14% (0.16 eV) off on average, mostly too small, which passes our bar of 25%. LAK's and HSE06's were 12% off. In amorphous InGaZnO₄, ZnGa₂O₄ and ZnAl₂O₄, seven separations of O 1s from a metal's line, less the same in that metal's own oxide, were 92% (0.23 eV) off in r²SCAN, which misses that bar, though the sources themselves scatter by 0.1 to 0.3 eV. The shifts of metal–metal bonds in GaSe and InSe had the right sign and were 33% too small, but are too few for a test. No shift at a vacancy or a hydride was checked.", "series": "XPS shifts: single H atoms in oxygen vacancies in amorphous In–Ga–Zn oxide (In:Ga:Zn = 1:3:2)", "cell": {"name": "cell 6, site 134", "atoms_with_no_defect": "In12 Ga36 Zn24 O96", "side_Å": 12.77, "film's_density_g/cm³": 5.48}, "charge": "+1", "hydrogen_is": "H on metal", "metals_about_the_vacant_site_in_the_perfect_film": "Ga2Zn", "atoms_within_4_Å_of_the_defect_or_described_below,_by_their_numbers_in_this_cell,_xyz_in_Å": "the vacant site: -0.15 0.16 0.18; H 167: 0.00 0.00 0.00; Ga 15: -0.59 0.25 -1.54; Ga 16: 0.61 -1.29 1.17; Zn 53: -2.19 0.53 0.80; O 107: -2.20 1.09 -1.13; O 75: -0.30 -2.63 0.45; O 138: 2.33 -0.82 1.13; O 164: -1.29 2.63 0.86; Ga 38: 0.61 2.84 0.83; O 97: 1.82 2.18 -0.43; O 159: 0.85 1.84 2.33; O 151: -1.46 -1.19 -2.22; O 146: 0.48 1.05 -2.77; O 155: -2.81 -1.27 0.38; O 93: 0.49 -1.10 3.03; O 129: -2.25 0.70 2.71; Zn 67: -1.91 -2.63 -0.76; O 99: 2.85 -0.97 -1.82; Ga 22: 1.81 2.27 -2.25; In 1: -0.40 0.79 3.79", "atoms": [{"line": "O 1s of atom 75", "is": "the most changed O within 4 Å", "neighbours_(and_how_many_O_each_metal_has)": "Ga at 1.78 Å (3 O), Zn at 2.01 Å (5 O), In at 2.12 Å (5 O)", "from_the_defect_Å": 2.69, "in_the_perfect_film": "Ga at 1.88 Å (4 O), Ga at 2.00 Å (4 O), Zn at 2.12 Å (5 O), In at 2.29 Å (5 O)", "moved_from_there_Å": 0.29, "initial-state_shift_in_r²SCAN_eV": 0.14, "of_which_the_change_from_the_perfect_film_eV": -0.59, "shift_with_the_hole_eV": {"r²SCAN": 0.01, "LAK": 0.0, "HSE06": 0.01}}, {"line": "Ga 2p of atom 15", "is": "the nearest metal to an H on metal", "neighbours": "O at 1.81, 1.82 and 1.86 Å; H at 1.67 Å; nearest metal Zn at 2.85 Å", "from_the_defect_Å": 1.67, "in_the_perfect_film": "O at 1.81, 1.83, 1.83 and 1.88 Å; nearest metal Zn at 2.75 Å", "moved_from_there_Å": 0.07, "initial-state_shift_in_r²SCAN_eV": 0.81, "of_which_the_change_from_the_perfect_film_eV": 0.62, "shift_with_the_hole_eV": {"r²SCAN": 0.59, "LAK": 0.58, "HSE06": 0.65}}], "other_atoms_within_4_Å": {"columns": "the atom (and its neighbours), its distance from the defect in Å, its initial-state shift in r²SCAN, and the change in that from the perfect film, in eV", "rows": ["Ga 16 (3 O and 1 H, was 4 O) 1.85 0.65 0.60", "Zn 53 (4 O, was 5 O) 2.16 0.77 0.84", "O 107 (InGaZn2) 2.60 0.33 0.37", "O 138 (In2Ga) 2.71 -0.23 0.23", "O 164 (InGaZn2) 2.81 0.38 0.26", "Ga 38 (4 O) 2.86 0.06 0.14", "O 97 (Ga2Zn) 2.87 0.10 0.15", "O 159 (InGa2) 2.91 -0.16 0.12", "O 151 (InGaZn2) 2.92 0.37 0.07", "O 146 (Ga3) 3.00 0.73 0.11", "O 155 (GaZn2) 3.02 -0.25 0.02", "O 93 (In2Ga2) 3.18 0.50 0.11", "O 129 (InGaZn2) 3.32 0.25 0.10", "Zn 67 (5 O) 3.34 -0.06 -0.20", "O 99 (InGaZn) 3.52 -0.46 0.00", "Ga 22 (4 O) 3.67 0.17 0.08", "In 1 (6 O) 3.67 -0.02 0.05"]}, "initial-state_shifts_in_r²SCAN_of_the_cell's_95_O": {"mean_change_from_the_perfect_film_of_the_12_within_4_Å_eV": 0.08, "greatest_eV": {"here": 0.84, "at_the_same_sites_in_the_perfect_film": 0.85}, "number_over_+0.8_eV": {"here": 1, "at_the_same_sites_in_the_perfect_film": 1}}, "rough_addition_to_the_shifts_beside_the_defect_if_it_were_alone,_with_no_background_or_free_carriers,_as_a_point_charge_in_the_film's_calculated_static_permittivity_eV": 0.23, "mean_seconds_for_one_hole_on_16_vCPUs,_with_the_last_two_starting_from_r²SCAN's_orbitals": {"the start in PBEsol": 184, "r²SCAN": 333, "LAK": 351, "HSE06": 2370}, "run_times": ["r²SCAN ground state, with core levels and field gradients, in VASP, 2 runs (168 atoms): 601 to 1,169 s each on 16 vCPUs (AMD EPYC, Intel Xeon).", "single points with a core hole in r²SCAN, then LAK, then HSE06, in VASP, 2 runs (168 atoms): 3,236 to 3,245 s each on 16 vCPUs (AMD EPYC, Intel Xeon).", "LAK ground state, with core levels and field gradients, in VASP (168 atoms): 540 s on 16 vCPUs (AMD EPYC).", "HSE06 ground state, with core levels and field gradients, in VASP (168 atoms): 5,587 s on 16 vCPUs (AMD EPYC)."]}